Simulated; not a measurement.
{"formula": "NbRhSn", "space_group": "F-43m", "property": "large polarons", "method": {"name": "r²SCAN, by Fröhlich's model and Feynman's solution of it, from the band masses, the Born charges and the vibrations at Γ", "program": "dft", "known_error": "In our tests on six simple semiconductors and halides, the electrons' coupling lay within 20% of the value that follows from measurements in five (listed by Devreese, arXiv:cond-mat/0004497) and was half of it in CuCl (whose measured phonon we took from memory), and holes, edges of d or f bands and compounds of Pb, Bi or Po weren't tested."}, "notes": ["Spin–orbit coupling is left out. Where an edge is made of the levels of Sn, other than s levels, it can change that carrier's mass severalfold, and the other values change with the mass.", "Masses are in electron masses, at the polar phonons' energy from each band edge, and α is the Fröhlich coupling. The model leaves out short-range forces, which can trap a carrier whatever its α.", "The remaining notes are on the crystal's structure and ground state.", "In an intermetallic compound, boride, carbide or silicide of a transition metal, the gap in r²SCAN can be too wide as well as too narrow."], "caution": "Some of these results are doubtful; see the notes after them.", "values": {"electron_frohlich_coupling": 0.148, "electron_polaron_binding_meV": 4.8, "electron_polaron_mass_m_e": 0.24, "hole_frohlich_coupling": 0.206, "hole_polaron_binding_meV": 6.7, "hole_polaron_mass_m_e": 0.46, "mean_longitudinal_polar_phonon_meV": 32}, "structure": {"cell": {"a": 6.165}, "sites": [["Nb", "4a", 0, 0, 0], ["Rh", "4c", 0.25, 0.25, 0.25], ["Sn", "4b", 0.5, 0.5, 0.5]], "relaxed_in": "r²SCAN", "starting_structure": "a calculated one from the Open Quantum Materials Database"}, "ground_state": {"method": "r²SCAN", "program": "dft", "energy_above_hull_meV_per_atom": 0, "magnetic_order": "none"}, "notes_on_the_results": {"notes": ["ε∞ is 21.77 and ε₀ is 31.5, and 1/ε∞ − 1/ε₀, as a mean over directions, is 0.0142. The longitudinal polar modes that screen most lie at about 33 meV.", "Electrons, at X: the conductivity mass is 0.23, and α uses ⟨√m⟩² = 0.26. Summed over the polar modes, α is 0.15, and with a mean phonon of 32 meV the length √(ħ/2mω) is 21.3 Å. The polaron is bound by 4.8 meV, and its mass is 0.24. With the band's anisotropy, the coupling is taken to add to the polaron's mass as α = 0.17 would in a round band. By direction and band, the masses run from about 0.16 to 0.89 or more, so one mass stands for them only roughly.", "Holes, at W: the conductivity mass is 0.45, and α uses ⟨√m⟩² = 0.51. Summed over the polar modes, α is 0.21, and with a mean phonon of 32 meV the length √(ħ/2mω) is 15.2 Å. The polaron is bound by 6.7 meV, and its mass is 0.46. With the band's anisotropy, the coupling is taken to add to the polaron's mass as α = 0.24 would in a round band. By direction and band, the masses run from about 0.32 to 1.7 or more, so one mass stands for them only roughly. Another valley at L, 0.12 eV further from the gap, is left out.", "With so narrow a calculated gap, ε∞ and a light band's mass can be far off, and the polarons' values with them.", "The remaining notes are on the crystal's structure and ground state.", "Learned potentials relaxed some other structures of this formula and put them higher, and DFT didn't calculate them, so one may still be lower."]}, "run_times": {"this_property": ["r²SCAN DFPT Γ-point phonons, permittivity and Born charges with their ground state (3 atoms, 7×7×7 k-mesh, further k-points of its own for the field's response): 27 s on 4 vCPUs (Intel Xeon).", "r²SCAN single point with band energies, 5 runs (3 atoms, 6×6×6 k-mesh): from 3 s (bands at 5 k-points) to 8 s (bands at 56 k-points) on 4 vCPUs, summing to 26 s.", "Together these used 3.5 vCPU-minutes."]}}